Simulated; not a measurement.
{"formula": "Sc2NiGe3", "space_group": "Cm", "property": "plasma frequency and Fermi velocity", "method": {"name": "r²SCAN", "program": "The DFT code and BoltzTraP2 26.3.1", "known_error": "In our tests on 28 metals, its plasma frequencies missed the measured ones by 13% in the median and were mostly too high, most of all in the magnets Fe and FeSn, at 1.7 and 2.6 times the measured."}, "notes": ["BoltzTraP2 interpolated the bands from 1469 irreducible k-points. The sums over the Fermi surface are at 300 K, without spin–orbit coupling. The plasma frequency is Drude's, unscreened. All electrons are taken to have one mean free path λ, which isn't calculated. Correlations that make electrons heavier are left out."], "structure": {"cell": {"a": 9.999, "b": 4.028, "c": 6.504, "beta": 129.9}, "sites": [["Sc", "2a", 0, 0, 0], ["Sc", "2a", 0.1248, 0, 0.6111], ["Ni", "2a", 0.3885, 0, 0.5576], ["Ge", "2a", 0.4017, 0, 0.2025], ["Ge", "2a", 0.6767, 0, 0.9438], ["Ge", "2a", 0.7436, 0, 0.4301]], "relaxed_in": "r²SCAN", "starting_structure": "a calculated one from the Alexandria database"}, "values": {"plasma_frequency_eV": 3.22, "rms_fermi_velocity_1e5_m_per_s": 3.3, "resistivity_times_mean_free_path_1e-16_ohm_m2": 16.6, "lowest_plasma_frequency_eV": 2.88, "highest_plasma_frequency_eV": 3.47, "resistivity_times_mean_free_path_along_best_axis_1e-16_ohm_m2": 13.2, "resistivity_times_mean_free_path_along_worst_axis_1e-16_ohm_m2": 21.0}, "ground_state": {"method": "r²SCAN", "program": "dft", "energy_above_hull_meV_per_atom": 82, "magnetic_order": "none"}, "notes_on_the_results": {"notes": ["The plasma frequency is 3.47 eV at 3° from c, 3.27 along b and 2.88 at 3° from the normal to the bc plane, with a root mean square of 3.22. On their own k-mesh, these sums have 0.61 states per eV and atom at the Fermi level.", "The resistivity times λ is 13.2 × 10⁻¹⁶ Ω m² along c, 17.3 along b and 21.0 normal to the bc plane, with a harmonic mean of 16.6."]}, "run_times": {"this_property": ["r²SCAN single point with band energies (6 atoms, 450 k-points, bands at 202 k-points): 19 s on 4 vCPUs (AMD EPYC).", "r²SCAN single point with band energies, 4 runs (6 atoms, 450 k-points): from 13 s (bands at 580 k-points) to 24 s (bands at 1,469 k-points) on 16 vCPUs (AMD EPYC), summing to 64 s.", "BoltzTraP2, band interpolation and Boltzmann transport, 3 runs (6 atoms, 5 bands): from 3 s (202 irreducible k-points) to 9 s (1,469 irreducible k-points) on 4 vCPUs (Intel Xeon), summing to 16 s.", "Together these used 19 vCPU-minutes."]}}